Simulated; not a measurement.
{"formula": "LiLa(CN2)2", "space_group": "P2_1/m", "property": "lattice thermal conductivity", "of": {"temperature_K": 600}, "method": {"name": "the phonons' Boltzmann equation with three-phonon, four-phonon and isotope scattering, and wave-like tunnelling between branches, on forces from r²SCAN", "program": "The DFT code, phono3py 4.13 and FourPhonon 1.3, with our own scripts for the force constants", "known_error": "In our test of r²SCAN near 300 K on 7 crystals with such strongly damped phonons, it was typically a factor of 1.4 from the measured value, and mostly too low."}, "notes": ["The crystal is taken as perfectly ordered, and any mixing of its elements on one kind of site, as in a solid solution, would usually lower the conductivity, and greatly if their masses differ widely.", "The conductivity is a mean over directions, for the perfect lattice as it is at 0 K, whether or not that survives to this temperature.", "The force constants were fitted to the forces in 86 randomly displaced supercells, with Born charges found by perturbation theory with r²SCAN.", "The strongest bonds set the cubic forces' share, which says little of a loosely held atom.", "The carriers' medians are weighted by the heat that each mode carries, and that of the free path needn't be the product of the other two. These medians follow whichever modes still carry the heat, so more scattering can raise them.", "Branches are counted from the lowest at each wavevector.", "The phonons' mesh has 495 wavevectors, and a listed mode's share of the heat is that of all its equivalent wavevectors together. The modes nearest Γ also stand for the longer waves that the mesh misses, so their shares, and those of the lowest frequencies, depend on the mesh. The four-phonon rates are sampled at random, so the lifetime and share of a mode that is scattered mostly that way can be far off.", "Tunnelling between branches is in the conductivity, and is left out of the shares of the heat and of the medians.", "Wavevectors q are in the reciprocal axes of the conventional cell.", "The remaining notes are on the crystal's structure and ground state.", "The gap in r²SCAN is typically 20 to 30% too narrow, by our tests."], "caution": "Some of these results are doubtful; see the notes after them.", "structure": {"cell": {"a": 5.428, "b": 3.783, "c": 10.151, "beta": 101.09}, "sites": [["Li", "2e", 0.0952, 0.25, 0.3549], ["La", "2e", 0.5189, 0.25, 0.8062], ["C", "2e", 0.7201, 0.25, 0.4727], ["C", "2e", 0.9253, 0.25, 0.11], ["N", "2e", 0.1494, 0.25, 0.1597], ["N", "2e", 0.6982, 0.25, 0.066], ["N", "2e", 0.7061, 0.25, 0.3493], ["N", "2e", 0.7461, 0.25, 0.5945]], "relaxed_in": "r²SCAN", "starting_structure": "a calculated one from the Materials Project"}, "values": {"conductivity_W_per_m_K": 2.1, "conductivity_by_axis_W_per_m_K": {"a": 2.2, "b": 2.2, "c": 2.1}, "isotopically_pure_conductivity_W_per_m_K": 2.1, "conductivity_in_100_nm_grains_W_per_m_K": 1.9, "frequency_below_which_heat_is_carried_in_100_nm_grains_cm-1": {"50%": 75, "90%": 217}, "percent_of_heat_by_the_lowest_three_branches_in_100_nm_grains": 60, "lattice_thermal_diffusivity_mm2_per_s": 0.79, "isochoric_heat_capacity_MJ_per_m3_K": 2.7, "heat_carriers": {"median_free_path_nm": 6.7, "median_speed_km_per_s": 2.8, "median_lifetime_ps": 2.3, "percent_of_heat_capacity_that_carries_half_the_heat": 1.2}, "frequency_below_which_heat_is_carried_cm-1": {"50%": 64, "90%": 199}, "percent_of_heat_by_frequency_cm-1": {"0 to 50": 38, "50 to 100": 34, "100 to 150": 13, "150 to 200": 5, "200 to 250": 4, "250 to 300": 3, "over 300": 3}, "percent_of_heat_by_branch": {"1": 17, "2": 27, "3": 21, "4": 8, "5": 9, "6": 3, "7 to 48": 15}, "modes_that_carry_the_most_heat": [{"branch": 3, "at": "q = (0, 1/11, 0)", "equivalent_wavevectors": 2, "frequency_cm-1": 47, "speed_km_per_s": 5.7, "lifetime_ps": 10, "percent_of_heat": 3.8}, {"branch": 3, "at": "q = (1/9, 0, 0)", "equivalent_wavevectors": 2, "frequency_cm-1": 39, "speed_km_per_s": 5.4, "lifetime_ps": 13, "percent_of_heat": 3.5}, {"branch": 2, "at": "q = (1/9, 1/11, 0)", "equivalent_wavevectors": 4, "frequency_cm-1": 30, "speed_km_per_s": 2.8, "lifetime_ps": 24, "percent_of_heat": 3.2}, {"branch": 3, "at": "q = (0, 0, 1/5)", "equivalent_wavevectors": 2, "frequency_cm-1": 44, "speed_km_per_s": 6.4, "lifetime_ps": 6.5, "percent_of_heat": 2.3}, {"branch": 1, "at": "q = (1/9, 1/11, −1/5)", "equivalent_wavevectors": 4, "frequency_cm-1": 30, "speed_km_per_s": 2.7, "lifetime_ps": 14, "percent_of_heat": 1.7}, {"branch": 2, "at": "q = (0, 1/11, 1/5)", "equivalent_wavevectors": 4, "frequency_cm-1": 35, "speed_km_per_s": 3.5, "lifetime_ps": 7.8, "percent_of_heat": 1.6}, {"branch": 3, "at": "q = (0, 1/11, 1/5)", "equivalent_wavevectors": 4, "frequency_cm-1": 59, "speed_km_per_s": 4.9, "lifetime_ps": 3.8, "percent_of_heat": 1.6}, {"branch": 3, "at": "q = (1/9, 1/11, 0)", "equivalent_wavevectors": 4, "frequency_cm-1": 57, "speed_km_per_s": 4.7, "lifetime_ps": 4.1, "percent_of_heat": 1.6}], "heat_capacity_weighted_anharmonic_linewidth_percent_of_frequency": 7.3, "that_linewidth_without_four_phonon_scattering_percent": 3.4, "cubic_forces_at_classical_thermal_displacements_percent_of_harmonic": 22, "four_phonon_percent_of_heat_carrying_phonons_scattering": 30, "tunnelling_percent_of_conductivity": 27}, "ground_state": {"method": "r²SCAN", "program": "dft", "energy_above_hull_meV_per_atom": 0, "magnetic_order": "none"}, "notes_on_the_results": {"notes": ["The conductivity would be 51% higher without four-phonon scattering, and 1% lower in the relaxation-time approximation.", "Our own correction for the longest sound waves, which phono3py's mesh samples poorly, gives 10% of the conductivity.", "The grains' walls are taken to scatter every phonon. The conductivity in grains includes 0.57 W/(m K) of tunnelling, which was calculated again with the walls' scattering added to the modes' widths.", "Tunnelling isn't calculated again for the mean values without four-phonon scattering and with one isotope of each element, but is held at 0.57 W/(m K).", "By the fitted force constants, the lowest optical mode at Γ is 70 cm⁻¹, moving the atoms mostly along b, with 77% of its kinetic energy on La and 19% on N; and the lowest mode of the waves that double the cell, at q = (0, 0, 1/2), is 30 cm⁻¹, moving the atoms mostly along a, with 70% of its kinetic energy on La and 22% on N. Under 40 cm⁻¹ the fit can be off by tens of cm⁻¹, and can hide a weak instability. A mode can be low because its atoms are heavy, so these shares needn't show which atom is held most loosely.", "At 600 K its phonons are strongly damped. Heat then also shifts their frequencies, which is left out, and can change the value by a third or more.", "The widths and the four-phonon share may be too high, and the conductivity too low, since the crystal has stiff bonds, with phonons up to 2194 cm⁻¹, and where such bonds swing, as in a molecular ion, this method can overstate four-phonon scattering.", "A separate calculation of its harmonic spectrum, by frozen waves, found no imaginary mode at its own wavevectors."]}, "run_times": {"this_property": ["Drawing of randomly displaced supercells: 2 s on 4 vCPUs (AMD EPYC).", "r²SCAN single point, 24 runs: from 10 s (64 atoms, 4 k-points) to 22 s (48 atoms, 2×2×2 k-mesh) on 4 vCPUs (AMD EPYC), summing to 6.5 min.", "r²SCAN single point, 66 runs: from 5 s (64 atoms, 2×2×2 k-mesh) to 18 s (80 atoms, 2×2×2 k-mesh) on 16 vCPUs, summing to 12 min.", "r²SCAN DFPT permittivity and Born charges with their ground state (16 atoms, 48 k-points, further k-points of its own for the field's response): 40 s on 4 vCPUs (Intel Xeon 6975P-C).", "phono3py and FourPhonon, phonon Boltzmann transport with three-phonon scattering and randomly sampled four-phonon processes, after a fit of force constants to given forces (16 atoms, 495 three-phonon q-points): 5.6 min on 16 vCPUs (AMD EPYC).", "Together these used 5.2 vCPU-hours."]}}